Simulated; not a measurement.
{"formula": "SrPt2Sb2", "space_group": "P4/nmm", "property": "band gap", "method": {"name": "HSE06, without phonons or spin–orbit coupling", "program": "dft", "known_error": "In our tests HSE06 closed several narrow gaps, of up to 0.3 eV, and an optical one of 0.75 eV. A zero can also be false where the real crystal has a lower symmetry."}, "structure": {"origin_choice": 2, "cell": {"a": 4.71, "c": 10.55}, "sites": [["Sr", "2c", 0.25, 0.25, 0.2402], ["Pt", "2a", 0.75, 0.25, 0], ["Pt", "2c", 0.25, 0.25, 0.6239], ["Sb", "2b", 0.75, 0.25, 0.5], ["Sb", "2c", 0.25, 0.25, 0.8743]], "relaxed_in": "r²SCAN", "starting_structure": "a calculated one from the Materials Cloud three-dimensional crystals database, as copied in the data set Massive Atomic Diversity"}, "values": {"band_gap_eV": 0.0, "band_gap_with_spin_orbit_eV": null}, "measured": ["Measured on SrPt2Sb2 (phase not stated): band gap 0 eV (a metal, no gap)."], "ground_state": {"method": "r²SCAN", "program": "dft", "energy_above_hull_meV_per_atom": 2, "band_gap_eV": 0.0, "band_gap_with_spin_orbit_eV": 0.0, "magnetic_order": "none"}, "notes_on_the_results": {"notes": ["HSE06 with spin–orbit coupling wasn't run, since so plain a metal would have no gap with it either."]}, "run_times": {"this_property": ["HSE06 single point with band energies (10 atoms, 64 k-points, bands at 5 k-points): 88 s on 16 vCPUs (AMD EPYC)."]}}